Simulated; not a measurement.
{"material": "amorphous SiO₂/largely crystalline HfO₂ with an oxide layer of 75% Ba and 25% La", "family": "dipole layers between amorphous silica and largely crystalline hafnia", "design": {"dopant": "Ba", "codopant": "La", "share": 25}, "added_cations_1e14_per_cm2": {"Ba": 5.44, "La": 1.81}, "method": "Learned potentials made this structure. NEP89 quenched the two films, and PET-MAD relaxed them, and then, with every mass set to 25 u, melted the middle of the stack at 5000 K, held it at 3200 K for 4.5 ps, cooled it to 1400 K in 9 ps and then to 100 K, and relaxed it. r²SCAN at 500 eV (PAW, Γ point, dipole correction) then relaxed it for up to 12 steps, towards 0.12 eV/Å. Atoms tagged 0 stayed where the potentials put them, and those tagged 2 moved as one body. The undoped stacks' and crystalline oxides' values were calculated beforehand in the DFT code, with the same PAW files. A threshold shift is the vacuum step of a blank, which is the same stack with a layer of HfO₂, less this stack's.", "check_against_measurements": "This method missed its check: for six elements, differences between mean shifts were 0.32 V off, where 0.25 was allowed and predicting no change gives 0.44. That supports a large change's direction, and not its size. The other quantities are unchecked. No measured shift was compared for Ba.", "limits": "There is no silicon channel, gate metal or fixed charge, and the layer was put at the interface by hand. The potentials have no explicit long-range electrostatics. PET-MAD's energies favour large dipoles more than r²SCAN's do, so it probably exaggerates differences between layers. The slab's free faces can set its gap. The melt's height is fixed by an assumed volume for each oxide, which the added thickness mostly repeats.", "note": "This is one small glass. Its step scatters from glass to glass by 0.6 to 1.2 V, depending on the layer, so only the mean of many is a prediction. A state's shares are as the DFT code divides it among the atoms, and another division would give other shares.", "zero_of_the_shifts": "The blank only adds HfO₂ to HfO₂, which should shift nothing, yet its vacuum step lies 0.26 ± 0.05 V from that of the stack with no layer, for an unknown cause. So the zero of these shifts is unsure by about that much, and those from the blank were mostly more negative than the measured ones.", "threshold_shift_of_all_cells_V": {"mean": -1.266, "standard_error": 0.076, "cells": 128, "mean_from_the_stack_with_no_layer": -1.001}, "r2SCAN": {"vacuum_step_hafnia_less_silica_eV": -0.625, "slab_gap_eV": 4.284, "highest_filled_state_shares": {"Si": 0.04, "O": 0.94, "Hf": 0.0, "La": 0.02, "Ba": 0.0}, "lowest_empty_state_shares": {"Si": 0.22, "O": 0.63, "Hf": 0.04, "La": 0.01, "Ba": 0.1}, "threshold_shift_V": -0.337, "largest_force_left_eV_per_angstrom": 0.09, "dopants": {"Ba": {"effective_coordination_number": 5.61, "oxygen_bond_angstrom": 2.752, "share_of_its_oxygens_on_Si": 0.66, "share_of_its_oxygens_on_Hf": 0.48}, "La": {"effective_coordination_number": 5.64, "oxygen_bond_angstrom": 2.432, "share_of_its_oxygens_on_Si": 0.75, "share_of_its_oxygens_on_Hf": 0.42}}, "Si_O_Si_bridges": 39, "oxygens_on_one_Si": 18, "O_O_bonds": 0}, "structure_from_the_learned_potentials": {"cell_angstrom": [10.5, 10.5, 30.0], "elements": "Si O Si O O Si Si O Si O O O O Si O Si O O O O Si O Si O O Si Si Si O O O O Si O O Si O O O Si O O O Si O Si O O O O O O O Si Si O O O O O O O Si Si Si O Si O O Si O O Hf Hf Hf Hf Hf O O O Hf Hf O Hf Hf O O O O O O Hf O O O O O O Hf Hf O Hf O O O O O O Hf O O O Hf O Hf O Hf Hf O O O O O Hf O Hf O O O O O Hf Hf O Hf Hf O O O O O O O O O La O La Ba Ba O Ba O O O O Ba Ba Ba O O", "tags": "11110010100100000000010111100001010100101010001010110011000111111111001122212222211122112112121211111212111212122212112122121212122112212111212211111111111111111", "positions_angstrom": [[6.875, 4.776, 9.185], [5.282, 5.979, 14.319], [3.067, 0.895, 11.047], [9.651, 9.802, 12.835], [0.617, 8.298, 5.913], [5.634, 7.336, 8.594], [3.981, 6.434, 13.503], [6.863, 6.361, 9.044], [9.132, 6.598, 13.593], [8.092, 10.269, 7.99], [0.619, 5.64, 6.049], [4.798, 7.358, 10.015], [3.835, 1.949, 5.423], [0.667, 4.243, 6.879], [4.625, 6.351, 7.768], [8.202, 0.136, 6.395], [4.425, 3.103, 7.665], [7.179, 9.641, 5.583], [0.771, 4.534, 8.478], [8.822, 2.155, 8.624], [4.677, 1.736, 8.503], [5.348, 4.652, 9.914], [8.435, 2.931, 7.257], [1.744, 9.194, 12.745], [4.134, 8.052, 13.156], [4.211, 5.829, 10.394], [7.343, 1.463, 14.287], [1.352, 7.004, 6.509], [7.817, 1.752, 6.272], [5.42, 7.312, 5.422], [9.778, 3.491, 6.557], [0.132, 0.892, 10.012], [3.579, 0.453, 6.066], [9.993, 3.87, 11.85], [2.006, 3.444, 6.446], [3.247, 9.448, 13.226], [9.753, 10.49, 5.915], [1.272, 7.04, 8.143], [2.101, 1.803, 11.936], [5.799, 8.831, 5.988], [3.992, 10.459, 12.14], [2.869, 7.014, 5.961], [2.444, 10.242, 10.059], [7.788, 0.97, 9.038], [6.238, 1.427, 8.827], [0.658, 9.84, 6.411], [8.01, 4.411, 10.287], [2.009, 0.063, 5.856], [10.402, 5.994, 10.304], [0.725, 9.852, 8.02], [7.917, 0.428, 10.52], [10.462, 7.302, 12.895], [3.978, 0.544, 7.644], [3.627, 3.347, 6.269], [1.196, 1.918, 16.974], [0.312, 8.813, 10.596], [5.976, 8.555, 7.581], [4.214, 4.76, 5.67], [7.401, 4.099, 7.78], [7.029, 1.653, 12.735], [8.415, 6.01, 12.166], [4.024, 1.768, 10.011], [9.297, 5.091, 11.113], [1.164, 5.874, 9.277], [0.256, 8.771, 12.252], [4.216, 5.656, 12.007], [0.88, 10.057, 9.634], [6.823, 0.042, 14.88], [4.566, 9.791, 5.505], [4.319, 6.324, 6.165], [0.66, 8.617, 15.624], [2.649, 5.674, 9.957], [7.02, 4.53, 23.047], [9.607, 2.777, 24.145], [4.356, 9.779, 24.138], [0.464, 6.413, 20.363], [9.609, 9.777, 24.143], [8.46, 1.03, 24.571], [5.61, 6.278, 22.562], [2.889, 6.279, 22.758], [1.773, 4.53, 23.049], [5.392, 6.154, 20.52], [1.149, 4.525, 20.847], [0.481, 2.667, 20.328], [9.606, 6.276, 24.144], [5.651, 4.533, 24.522], [1.637, 1.082, 20.967], [4.493, 1.058, 19.991], [0.4, 8.032, 24.511], [4.309, 7.843, 20.416], [6.846, 1.151, 20.955], [1.773, 8.03, 23.041], [4.308, 4.517, 20.221], [8.459, 4.53, 24.573], [8.998, 1.569, 14.469], [0.4, 4.525, 24.519], [6.819, 4.564, 20.931], [8.387, 1.561, 17.289], [2.969, 8.103, 18.898], [8.872, 3.014, 16.065], [1.664, 6.508, 18.81], [7.022, 8.025, 23.043], [1.126, 2.511, 18.476], [2.886, 2.782, 22.761], [8.276, 8.188, 17.252], [8.127, 7.687, 14.234], [6.548, 6.302, 18.814], [0.362, 2.772, 22.563], [5.302, 2.784, 20.501], [8.141, 6.276, 22.751], [9.792, 0.751, 20.026], [5.607, 2.788, 22.562], [7.023, 1.03, 23.043], [2.886, 9.78, 22.75], [0.676, 9.852, 20.386], [5.649, 1.031, 24.51], [8.058, 1.311, 19.294], [5.509, 9.772, 20.243], [8.46, 8.023, 24.571], [9.804, 8.374, 20.06], [8.135, 2.782, 22.756], [3.21, 8.034, 24.568], [9.163, 6.026, 19.507], [4.357, 2.781, 24.148], [1.744, 9.641, 18.642], [1.77, 1.03, 23.044], [3.294, 9.956, 14.752], [3.21, 1.028, 24.569], [1.683, 8.063, 20.913], [0.358, 9.781, 22.557], [5.65, 8.03, 24.514], [2.066, 9.707, 16.365], [7.814, 4.579, 19.036], [3.209, 4.533, 24.578], [4.358, 6.28, 24.147], [8.086, 7.917, 19.182], [5.609, 9.776, 22.555], [6.831, 7.999, 20.877], [2.696, 1.416, 16.588], [4.687, 9.338, 18.44], [0.365, 6.275, 22.564], [9.075, 3.158, 19.766], [0.4, 1.025, 24.517], [8.132, 9.777, 22.761], [2.61, 5.936, 14.129], [9.146, 9.664, 15.583], [9.571, 5.328, 14.487], [9.6, 1.489, 11.804], [5.179, 1.117, 17.039], [6.441, 4.234, 12.849], [0.401, 0.515, 16.659], [0.963, 6.172, 16.28], [0.476, 3.085, 16.028], [6.919, 2.792, 15.157], [6.516, 2.836, 18.866], [3.042, 7.958, 16.901], [1.5, 3.755, 13.442], [5.967, 7.48, 16.235], [6.726, 9.453, 12.248], [7.228, 9.923, 19.087], [8.323, 4.55, 17.131]]}, "structure_after_r2SCAN": {"cell_angstrom": [10.5, 10.5, 30.0], "elements": "Si O Si O O Si Si O Si O O O O Si O Si O O O O Si O Si O O Si Si Si O O O O Si O O Si O O O Si O O O Si O Si O O O O O O O Si Si O O O O O O O Si Si Si O Si O O Si O O Hf Hf Hf Hf Hf O O O Hf Hf O Hf Hf O O O O O O Hf O O O O O O Hf Hf O Hf O O O O O O Hf O O O Hf O Hf O Hf Hf O O O O O Hf O Hf O O O O O Hf Hf O Hf Hf O O O O O O O O O La O La Ba Ba O Ba O O O O Ba Ba Ba O O", "tags": "11110010100100000000010111100001010100101010001010110011000111111111001122212222211122112112121211111212111212122212112122121212122112212111212211111111111111111", "positions_angstrom": [[6.91, 4.785, 9.206], [5.637, 6.271, 14.304], [3.144, 0.98, 10.969], [10.045, 10.082, 13.027], [0.617, 8.298, 5.913], [5.634, 7.336, 8.594], [4.294, 6.725, 13.573], [6.863, 6.361, 9.044], [9.423, 6.755, 13.522], [8.092, 10.269, 7.99], [0.619, 5.64, 6.049], [4.797, 7.385, 10.003], [3.835, 1.949, 5.423], [0.667, 4.243, 6.879], [4.625, 6.351, 7.768], [8.202, 0.136, 6.395], [4.425, 3.103, 7.665], [7.179, 9.641, 5.583], [0.771, 4.534, 8.478], [8.822, 2.155, 8.624], [4.677, 1.736, 8.503], [5.399, 4.682, 9.999], [8.435, 2.931, 7.257], [2.076, 9.276, 12.693], [4.494, 8.3, 13.1], [4.258, 5.876, 10.455], [8.065, 1.997, 14.322], [1.352, 7.004, 6.509], [7.817, 1.752, 6.272], [5.42, 7.312, 5.422], [9.778, 3.491, 6.557], [0.384, 1.176, 9.767], [3.579, 0.453, 6.066], [10.228, 4.005, 11.736], [2.006, 3.444, 6.446], [3.577, 9.671, 13.08], [9.753, 10.49, 5.915], [1.272, 7.04, 8.143], [2.148, 1.813, 11.908], [5.799, 8.831, 5.988], [4.235, 10.613, 11.901], [2.869, 7.014, 5.961], [2.556, 10.306, 9.984], [7.788, 0.97, 9.038], [6.238, 1.427, 8.827], [0.658, 9.84, 6.411], [8.1, 4.502, 10.288], [2.009, 0.063, 5.856], [10.46, 6.135, 10.248], [0.725, 9.852, 8.02], [8.038, 0.495, 10.531], [10.717, 7.5, 12.838], [3.978, 0.544, 7.644], [3.627, 3.347, 6.269], [2.118, 2.642, 16.812], [0.361, 9.149, 10.675], [5.976, 8.555, 7.581], [4.214, 4.76, 5.67], [7.401, 4.099, 7.78], [7.558, 1.998, 12.802], [8.634, 6.105, 12.176], [4.005, 1.934, 9.959], [9.416, 5.184, 11.064], [1.221, 5.873, 9.264], [0.528, 9.01, 12.31], [4.279, 5.804, 12.084], [0.985, 10.231, 9.572], [7.617, 0.627, 15.066], [4.566, 9.791, 5.505], [4.319, 6.324, 6.165], [1.484, 9.239, 15.748], [2.688, 5.659, 10.005], [8.252, 5.397, 22.94], [10.84, 3.643, 24.039], [5.589, 10.646, 24.031], [1.665, 7.271, 20.248], [10.842, 10.643, 24.036], [9.693, 1.897, 24.464], [6.843, 7.144, 22.456], [4.122, 7.146, 22.651], [3.006, 5.396, 22.943], [6.559, 6.979, 20.446], [2.344, 5.374, 20.71], [1.683, 3.512, 20.178], [10.839, 7.142, 24.038], [6.883, 5.399, 24.415], [2.829, 1.941, 20.847], [5.704, 1.896, 19.888], [1.633, 8.898, 24.405], [5.487, 8.655, 20.348], [8.058, 2.0, 20.842], [3.006, 8.897, 22.935], [5.501, 5.338, 20.126], [9.692, 5.396, 24.467], [9.718, 2.17, 14.323], [1.632, 5.392, 24.412], [8.026, 5.416, 20.844], [9.366, 2.336, 17.13], [4.149, 8.972, 18.812], [9.678, 3.824, 15.794], [2.831, 7.366, 18.686], [8.255, 8.891, 22.936], [2.223, 3.37, 18.265], [4.119, 3.648, 22.655], [9.275, 8.819, 17.131], [8.439, 7.799, 14.21], [7.714, 7.1, 18.757], [1.594, 3.638, 22.457], [6.513, 3.615, 20.416], [9.373, 7.142, 22.645], [10.994, 1.606, 19.856], [6.84, 3.654, 22.455], [8.256, 1.896, 22.937], [4.119, 10.647, 22.643], [1.836, 10.708, 20.288], [6.882, 1.898, 24.404], [9.238, 2.151, 19.134], [6.747, 10.598, 20.176], [9.693, 8.889, 24.464], [10.991, 9.203, 19.909], [9.368, 3.648, 22.65], [4.442, 8.9, 24.462], [10.402, 6.845, 19.304], [5.59, 3.648, 24.041], [2.912, 10.494, 18.562], [3.003, 1.896, 22.937], [3.775, 10.459, 14.45], [4.442, 1.895, 24.462], [2.881, 8.922, 20.803], [1.591, 10.647, 22.451], [6.883, 8.897, 24.408], [2.951, 10.383, 16.278], [9.004, 5.396, 18.969], [4.442, 5.4, 24.472], [5.591, 7.147, 24.041], [9.239, 8.717, 19.08], [6.842, 10.642, 22.448], [8.031, 8.837, 20.783], [3.581, 2.102, 16.317], [5.888, 10.147, 18.419], [1.598, 7.142, 22.458], [10.261, 3.987, 19.672], [1.633, 1.891, 24.411], [9.365, 10.644, 22.654], [2.925, 6.328, 14.267], [10.021, 10.45, 15.68], [9.973, 5.466, 14.359], [9.932, 1.659, 11.659], [6.076, 1.919, 17.107], [6.586, 4.433, 12.826], [1.314, 1.212, 16.702], [1.489, 6.793, 16.417], [1.282, 3.708, 15.834], [7.641, 3.383, 15.107], [7.694, 3.692, 18.779], [4.203, 8.862, 16.81], [1.876, 4.172, 13.202], [6.87, 7.825, 16.221], [7.074, 9.81, 12.571], [8.459, 10.73, 19.004], [9.38, 5.32, 17.031]]}, "run_times": ["melt and quench of 2 cells with the learned potential PET-MAD, 64 runs (161 atoms): 2,527 to 5,559 s each on 4 vCPUs (AMD EPYC, Intel Xeon).", "r²SCAN relaxation, 128 runs (161 atoms): 138 to 1,475 s each on 16 vCPUs (AMD EPYC, Intel Xeon).", "HSE06 single point, 4 runs (161 atoms): 414 to 770 s each on 16 vCPUs (AMD EPYC, Intel Xeon)."]}